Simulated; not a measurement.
{"formula": "CsCuHgSe2", "space_group": "Cmme", "property": "electric field gradients and quadrupole couplings", "method": {"name": "r²SCAN+rVV10", "program": "dft", "known_error": "These runs use's own PAW data, which differ from the ground state's."}, "notes": ["The gradients are for atoms at rest. Vzz is the tensor's principal value of largest size. A coupling is the size of eQVzz/h, for the isotope's tabulated quadrupole moment Q (Stone, IAEA, INDC(NDS)-0833, 2021).", "Spin–orbit coupling is left out, which can move the gradients at and beside Hg. In our tests it moved some heavy elements' by next to nothing, and Bi's in Bi₂Se₃ by over half.", "We haven't compared a gradient at Hg with measurement, so the known error doesn't cover it.", "The remaining notes are on the crystal's structure and ground state.", "r²SCAN+rVV10 puts Cu's and Ag's filled d levels too high, so such a compound's gap is typically 0.6 to 1.1 eV too narrow, and can close."], "caution": "Some of these results are doubtful; see the notes after them.", "structure": {"cell": {"a": 6.635, "b": 14.245, "c": 6.168}, "sites": [["Cs", "4g", 0, 0.25, 0.2474], ["Cu", "4c", 0, 0, 0], ["Hg", "4b", 0.25, 0, 0.5], ["Se", "8m", 0, 0.1109, 0.7398]], "relaxed_in": "r²SCAN+rVV10", "starting_structure": "a calculated one from the Alexandria database"}, "values": {"sites": {"Cs": {"Vzz_1e21_V_per_m2": 2.67, "asymmetry": 0.26, "isotope": "133Cs", "quadrupole_coupling_size_MHz": 0.222, "highest_NQR_line_MHz": 0.047}, "Cu": {"Vzz_1e21_V_per_m2": -9.71, "asymmetry": 0.3, "isotope": "63Cu", "quadrupole_coupling_size_MHz": 51.7, "highest_NQR_line_MHz": 26.2}, "Hg": {"Vzz_1e21_V_per_m2": 3.0, "asymmetry": 0.77, "Vzz_axis": "along c", "isotope": "201Hg", "quadrupole_coupling_size_MHz": 28.1, "highest_NQR_line_MHz": 15.4}, "Se": {"Vzz_1e21_V_per_m2": -9.71, "asymmetry": 0.85}}}, "ground_state": {"method": "r²SCAN+rVV10", "program": "dft", "energy_above_hull_meV_per_atom": 54, "magnetic_order": "none"}, "notes_on_the_results": {"notes": ["Where the asymmetry is near 1, Vzz's sign and axis say little."]}, "run_times": {"this_property": ["r²SCAN+rVV10 single point with electric field gradients (10 atoms, 128 k-points): 25 s on 4 vCPUs (Intel Xeon)."]}}